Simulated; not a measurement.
{"formula": "NaZn(BH4)3", "space_group": "P2_1/c", "property": "effective masses", "method": {"name": "r²SCAN without spin–orbit coupling or phonons, as the bare bands' conductivity masses, averaged over each edge's carriers at 300 K", "program": "The DFT code and BoltzTraP2 26.3.1", "known_error": "We have no test on bands as narrow as its holes', whose masses depend strongly on the functional, and whose real carriers often hop as small polarons, while in our tests the electrons' masses of 12 semiconductors were 8% off HSE06's."}, "notes": ["A carrier's mass is the harmonic mean over directions.", "The distance to the next band is the least at one k-point, among the states within 0.1 eV of the edge.", "Coordinates of k are in the reciprocal axes of the conventional cell.", "The remaining notes are on the crystal's structure and ground state.", "The gap in r²SCAN is typically 20 to 30% too narrow, by our tests."], "caution": "Some of these results are doubtful; see the notes after them.", "values": {"electron_mass_mₑ": 1.4, "electron_masses_by_direction_mₑ": {"along b": 0.81, "at 9° from c": 1.2, "at 9° from the normal to the bc plane": 11}, "electron_density_of_states_mass_mₑ": 3.3, "effective_density_of_conduction_states_at_300_K_per_cm3": 1.5e+20, "conduction_bottom_at": "near k = (0, 0.45, 0)", "distance_to_the_next_conduction_band_eV": 0.0, "hole_mass_mₑ": 4.6, "hole_masses_by_direction_mₑ": {"at 10° from [10−1]": 2.5, "along b": 6.4, "at 21° from [101]": 11}, "hole_density_of_states_mass_mₑ": 7.4, "effective_density_of_valence_states_at_300_K_per_cm3": 5e+20, "valence_top_at": "near k = (0.04, 0.1, 0.04)", "distance_to_the_next_valence_band_eV": 0.0}, "structure": {"cell": {"a": 9.332, "b": 4.395, "c": 16.12, "beta": 101.73}, "sites": [["Na", "4e", 0.202, 0.1287, 0.3474], ["Zn", "4e", 0.2673, 0.744, 0.5974], ["B", "4e", 0.1536, -0.2956, 0.2045], ["B", "4e", 0.1755, 0.6239, 0.4638], ["B", "4e", 0.499, 0.8559, 0.6253], ["H", "4e", -0.0374, 0.2877, 0.2823], ["H", "4e", 0.2125, 0.5547, 0.6868], ["H", "4e", 0.0588, -0.0238, 0.9295], ["H", "4e", 0.2346, 0.5907, 0.2643], ["H", "4e", 0.13, -0.0221, 0.6446], ["H", "4e", 0.1517, 0.8787, 0.4916], ["H", "4e", 0.2673, 0.6456, 0.4211], ["H", "4e", 0.2241, 0.0622, 0.0216], ["H", "4e", 0.3989, 0.4509, 0.1038], ["H", "4e", 0.4359, 0.0641, 0.306], ["H", "4e", 0.4366, 0.1522, 0.4322], ["H", "4e", 0.4536, -0.0935, 0.1341]], "relaxed_in": "r²SCAN", "starting_structure": "a calculated one from the Materials Project"}, "ground_state": {"method": "r²SCAN", "program": "dft", "energy_above_hull_meV_per_atom": 15, "magnetic_order": "none"}, "notes_on_the_results": {"notes": ["A check of the slopes at some points suggests that the interpolation makes the electrons about 7% too light.", "The remaining notes are on the crystal's structure and ground state.", "The crystal's relaxation moved far from the starting structure."]}, "run_times": {"this_property": ["r²SCAN single point with band energies, 7 runs (68 atoms, 16 k-points): from 11 s (bands at 2 k-points) to 54 s (bands at 320 k-points) on 16 vCPUs (AMD EPYC), summing to 4.4 min.", "BoltzTraP2, band interpolation and Boltzmann transport (68 atoms, 14 bands, 699 irreducible k-points): 15 s on 4 vCPUs (Intel Xeon).", "Together these used 71 vCPU-minutes."]}}